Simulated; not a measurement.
{"material": "amorphous SiO₂/largely crystalline HfO₂ with an oxide layer of 50% Gd and 50% Yb", "family": "dipole layers between amorphous silica and largely crystalline hafnia", "design": {"dopant": "Gd", "codopant": "Yb", "share": 50}, "added_cations_1e14_per_cm2": {"Gd": 3.63, "Yb": 3.63}, "method": "Learned potentials made this structure. NEP89 quenched the two films, and PET-MAD relaxed them, and then, with every mass set to 25 u, melted the middle of the stack at 5000 K, held it at 3200 K for 4.5 ps, cooled it to 1400 K in 9 ps and then to 100 K, and relaxed it. r²SCAN in VASP at 420 eV (PAW, Γ point, dipole correction) then relaxed it for up to 12 steps, towards 0.12 eV/Å. Atoms tagged 0 stayed where the potentials put them, and those tagged 2 moved as one body. A threshold shift is the vacuum step of a blank, which is the same stack with a layer of HfO₂, less this stack's. The learned potential is poor for open 4f shells, so it melted Y in place of Gd, and only the DFT relaxation tells the two apart. There Gd is trivalent, with its 4f electrons held in the core, so their levels are left out of the gap. The learned potential is poor for open 4f shells, so it melted Lu in place of Yb, and only the DFT relaxation tells the two apart. There Yb is trivalent, with its 4f electrons held in the core, so their levels are left out of the gap. Our DFT code has no PAW file of Eu, Gd or Yb with 4f in the core, so VASP calculated these cells. The undoped ones are our DFT code's.", "check_against_measurements": "This method missed its check: for six elements, differences between mean shifts were 0.32 V off, where 0.25 was allowed and predicting no change gives 0.44. That supports a large change's direction, and not its size. The other quantities are unchecked. Measured with Gd alone, in other stacks: about −0.35 V from a cap of unknown dose, though +0.11 V without the gate's silicon overlayer (Caraveo-Frescas et al., Applied Physics Letters, 2012). No measured shift was compared for Yb.", "limits": "There is no silicon channel, gate metal or fixed charge, and the layer was put at the interface by hand. The potentials have no explicit long-range electrostatics. PET-MAD's energies favour large dipoles more than r²SCAN's do, so it probably exaggerates differences between layers. The slab's free faces can set its gap. The melt's height is fixed by an assumed volume for each oxide, which the added thickness mostly repeats.", "note": "This is one small glass. Its step scatters from glass to glass by 0.6 to 1.2 V, depending on the layer, so only the mean of many is a prediction. A state's shares are of its weight inside VASP's PAW spheres, and another division would give other shares.", "zero_of_the_shifts": "The blank only adds HfO₂ to HfO₂, which should shift nothing, yet its vacuum step lies 0.26 ± 0.05 V from that of the stack with no layer, for an unknown cause. So the zero of these shifts is unsure by about that much, and those from the blank were mostly more negative than the measured ones.", "threshold_shift_of_all_cells_V": {"mean": -0.424, "standard_error": 0.083, "cells": 128, "mean_from_the_stack_with_no_layer": -0.159}, "r2SCAN": {"vacuum_step_hafnia_less_silica_eV": -2.163, "slab_gap_eV": 3.524, "highest_filled_state_shares": {"O": 0.96, "Si": 0.01, "Hf": 0.0, "Yb": 0.0, "Gd": 0.03}, "lowest_empty_state_shares": {"O": 0.15, "Si": 0.0, "Hf": 0.85, "Yb": 0.0, "Gd": 0.0}, "threshold_shift_V": 0.735, "largest_force_left_eV_per_angstrom": 0.285, "dopants": {"Gd": {"effective_coordination_number": 5.01, "oxygen_bond_angstrom": 2.295, "share_of_its_oxygens_on_Si": 0.45, "share_of_its_oxygens_on_Hf": 0.55}, "Yb": {"effective_coordination_number": 4.73, "oxygen_bond_angstrom": 2.178, "share_of_its_oxygens_on_Si": 0.53, "share_of_its_oxygens_on_Hf": 0.47}}, "Si_O_Si_bridges": 41, "oxygens_on_one_Si": 14, "O_O_bonds": 0}, "structure_from_the_learned_potentials": {"cell_angstrom": [10.5, 10.5, 29.0], "elements": "O Si Si Si O O O Si O O O Si Si O Si O Si Si Si O Si O O Si O O O Si Si O O O O O Si O O Si O O Si O O O O Si O O Si O O O O Si O Si O O O Si Si O O Si O O O O O O O O O O O O O O O Hf O O O Hf O O O Hf O O Hf O Hf O O O O Hf O O O Hf O O Hf O O Hf Hf Hf O O O Hf O Hf O O O O O Hf Hf Hf Hf O O O Hf Hf O O Hf O O O Hf Hf Hf O Hf O O O Yb O Gd O O O Yb Gd O O O Gd Yb Gd O O Yb O O O", "tags": "00111100000110111001000110100110001110100111110011010100111110001101111012212111111212121221211121122221122121122121221212122111122212221121222111111111111111111111", "positions_angstrom": [[3.377, 3.662, 5.789], [4.443, 4.417, 6.772], [7.423, 6.929, 8.742], [3.68, 2.946, 16.398], [8.086, 8.407, 8.854], [4.628, 5.541, 10.477], [4.053, 10.207, 8.237], [3.452, 9.07, 7.234], [10.32, 10.194, 5.602], [0.429, 7.787, 6.885], [9.6, 4.135, 7.1], [1.317, 9.617, 12.885], [4.755, 10.093, 9.734], [0.727, 4.237, 5.145], [3.952, 8.335, 13.726], [3.741, 4.449, 12.676], [0.75, 6.974, 11.254], [1.226, 7.245, 8.234], [0.24, 4.218, 8.219], [3.49, 7.741, 15.17], [5.361, 7.169, 6.717], [0.87, 9.965, 8.057], [9.397, 2.346, 5.111], [7.761, 9.764, 9.789], [1.009, 1.398, 9.617], [4.699, 8.564, 6.33], [6.662, 4.028, 9.338], [9.644, 3.925, 5.513], [10.428, 0.563, 8.732], [2.086, 6.043, 11.276], [9.083, 0.185, 9.512], [4.219, 6.012, 6.65], [7.773, 5.666, 7.744], [6.551, 6.678, 5.725], [2.112, 1.16, 10.787], [3.566, 0.49, 10.498], [9.646, 4.162, 9.492], [0.819, 9.331, 6.557], [2.334, 2.362, 15.712], [2.749, 7.837, 8.072], [1.814, 3.294, 5.991], [7.722, 6.153, 10.181], [1.224, 0.271, 11.812], [5.776, 9.792, 16.359], [8.262, 7.634, 13.43], [3.601, 5.77, 11.751], [6.019, 4.172, 6.38], [0.948, 5.666, 8.33], [3.87, 2.897, 12.123], [4.945, 8.75, 10.58], [9.992, 1.498, 7.479], [0.918, 8.204, 12.275], [1.41, 1.772, 5.581], [5.071, 4.119, 9.676], [2.364, 9.515, 6.106], [7.235, 5.285, 6.235], [6.346, 0.054, 9.436], [3.432, 0.875, 18.533], [0.63, 7.616, 9.752], [8.096, 4.45, 10.105], [9.305, 6.393, 13.494], [4.112, 3.984, 8.297], [5.928, 7.349, 8.245], [10.37, 1.303, 5.897], [10.039, 6.165, 12.01], [2.381, 2.57, 11.524], [1.483, 3.366, 7.589], [8.094, 3.718, 11.506], [4.105, 7.067, 12.643], [10.395, 6.699, 14.706], [4.8, 2.975, 10.772], [8.346, 4.826, 5.118], [0.094, 1.535, 18.012], [3.454, 5.3, 22.071], [10.453, 0.049, 22.068], [8.796, 1.505, 20.128], [6.953, 7.827, 21.881], [1.777, 3.843, 19.928], [1.708, 6.51, 20.163], [3.491, 7.682, 19.718], [5.201, 6.74, 20.296], [1.536, 1.397, 20.242], [6.16, 6.487, 15.104], [10.454, 3.826, 23.457], [4.892, 8.843, 18.802], [8.702, 2.532, 23.828], [8.449, 4.095, 19.718], [1.703, 1.162, 22.351], [4.781, 1.706, 16.498], [5.203, 7.784, 23.836], [3.454, 3.824, 23.454], [7.039, 1.667, 18.077], [5.205, 1.161, 22.351], [7.018, 6.809, 18.095], [1.95, 9.014, 19.782], [5.31, 1.283, 20.199], [3.452, 2.573, 21.867], [8.72, 0.382, 18.191], [5.181, 3.772, 19.623], [1.707, 4.972, 23.888], [3.453, 0.046, 22.065], [8.704, 6.418, 22.368], [1.703, 2.532, 23.821], [1.563, 5.367, 16.349], [8.723, 5.594, 18.424], [8.704, 10.229, 23.885], [10.454, 5.302, 22.075], [6.769, 7.936, 19.7], [10.453, 9.081, 23.463], [1.56, 0.078, 18.609], [10.452, 6.844, 18.074], [5.204, 2.531, 23.823], [10.446, 2.577, 21.87], [6.511, 4.634, 15.474], [5.204, 4.971, 23.886], [0.126, 7.899, 19.791], [10.445, 7.828, 21.882], [8.701, 7.786, 23.843], [2.823, 9.46, 13.43], [6.952, 2.575, 21.868], [8.126, 4.685, 16.745], [8.703, 1.165, 22.353], [6.845, 2.765, 19.795], [5.206, 6.413, 22.364], [6.955, 3.824, 23.456], [10.093, 9.638, 19.063], [4.618, 4.203, 15.936], [6.644, 3.001, 14.406], [5.4, 0.322, 18.023], [3.454, 9.08, 23.46], [6.956, 5.3, 22.073], [1.705, 10.227, 23.882], [10.465, 2.829, 19.708], [5.202, 10.227, 23.882], [1.701, 7.785, 23.835], [8.705, 4.973, 23.889], [1.845, 5.157, 18.306], [3.523, 2.613, 19.728], [6.954, 9.079, 23.462], [10.441, 4.271, 18.144], [1.704, 6.414, 22.365], [6.954, 0.047, 22.068], [3.451, 7.825, 21.879], [8.703, 6.977, 20.134], [5.661, 0.923, 14.523], [5.386, 9.069, 13.66], [10.193, 4.468, 15.674], [1.527, 9.737, 16.807], [4.38, 1.844, 13.186], [7.636, 0.669, 13.683], [8.358, 2.714, 13.299], [5.229, 7.671, 16.584], [9.082, 10.404, 16.299], [7.251, 9.702, 18.912], [9.986, 2.561, 14.739], [6.366, 7.874, 11.978], [0.646, 1.04, 15.674], [1.473, 7.541, 16.077], [0.293, 9.978, 14.1], [7.746, 9.299, 11.315], [8.676, 9.576, 14.345], [8.641, 4.975, 14.015], [3.115, 3.535, 17.876], [3.121, 6.84, 17.928]]}, "structure_after_r2SCAN": {"cell_angstrom": [10.5, 10.5, 29.0], "elements": "O Si Si Si O O O Si O O O Si Si O Si O Si Si Si O Si O O Si O O O Si Si O O O O O Si O O Si O O Si O O O O Si O O Si O O O O Si O Si O O O Si Si O O Si O O O O O O O O O O O O O O O Hf O O O Hf O O O Hf O O Hf O Hf O O O O Hf O O O Hf O O Hf O O Hf Hf Hf O O O Hf O Hf O O O O O Hf Hf Hf Hf O O O Hf Hf O O Hf O O O Hf Hf Hf O Hf O O O Yb O Gd O O O Yb Gd O O O Gd Yb Gd O O Yb O O O", "tags": "00111100000110111001000110100110001110100111110011010100111110001101111012212111111212121221211121122221122121122121221212122111122212221121222111111111111111111111", "positions_angstrom": [[3.377, 3.662, 5.789], [4.443, 4.417, 6.772], [7.427, 6.929, 8.723], [3.997, 2.895, 16.207], [8.107, 8.401, 8.79], [4.755, 5.503, 10.479], [4.053, 10.207, 8.237], [3.452, 9.07, 7.234], [10.32, 10.194, 5.602], [0.429, 7.787, 6.885], [9.6, 4.135, 7.1], [1.455, 9.488, 12.819], [4.778, 10.065, 9.725], [0.727, 4.237, 5.145], [4.094, 8.324, 13.622], [3.762, 4.402, 12.642], [0.86, 6.882, 11.192], [1.226, 7.245, 8.234], [0.24, 4.218, 8.219], [3.672, 7.75, 15.079], [5.361, 7.169, 6.717], [0.87, 9.965, 8.057], [9.397, 2.346, 5.111], [7.772, 9.744, 9.75], [1.007, 1.396, 9.638], [4.699, 8.564, 6.33], [6.689, 3.968, 9.314], [9.644, 3.925, 5.513], [10.428, 0.563, 8.732], [2.186, 5.944, 11.135], [9.083, 0.182, 9.502], [4.219, 6.012, 6.65], [7.773, 5.666, 7.744], [6.551, 6.678, 5.725], [2.119, 1.09, 10.786], [3.579, 0.446, 10.495], [9.659, 4.144, 9.489], [0.819, 9.331, 6.557], [2.584, 2.378, 15.584], [2.749, 7.837, 8.072], [1.814, 3.294, 5.991], [7.728, 6.138, 10.164], [1.219, 0.112, 11.733], [6.223, 9.747, 16.201], [8.442, 7.559, 13.358], [3.678, 5.718, 11.703], [6.019, 4.172, 6.38], [0.948, 5.666, 8.33], [3.906, 2.84, 12.116], [5.002, 8.724, 10.572], [9.992, 1.498, 7.479], [1.148, 8.027, 12.286], [1.41, 1.772, 5.581], [5.1, 4.079, 9.648], [2.364, 9.515, 6.106], [7.235, 5.285, 6.235], [6.362, 0.052, 9.427], [3.795, 0.825, 18.409], [0.653, 7.618, 9.754], [8.109, 4.425, 10.08], [9.439, 6.29, 13.408], [4.112, 3.984, 8.297], [5.928, 7.349, 8.245], [10.37, 1.303, 5.897], [10.143, 6.069, 11.921], [2.386, 2.436, 11.642], [1.483, 3.366, 7.589], [8.106, 3.71, 11.488], [4.158, 7.025, 12.583], [10.561, 6.564, 14.59], [4.747, 2.928, 10.711], [8.346, 4.826, 5.118], [0.434, 1.548, 17.853], [3.823, 5.297, 21.871], [10.821, 0.046, 21.868], [9.154, 1.5, 19.963], [7.321, 7.825, 21.681], [2.154, 3.816, 19.743], [2.061, 6.497, 19.972], [3.864, 7.67, 19.537], [5.571, 6.734, 20.118], [1.893, 1.392, 20.07], [6.416, 6.39, 14.913], [10.822, 3.823, 23.257], [5.258, 8.835, 18.643], [9.07, 2.53, 23.628], [8.808, 4.069, 19.528], [2.072, 1.16, 22.15], [5.039, 1.598, 16.326], [5.571, 7.782, 23.636], [3.823, 3.822, 23.253], [7.378, 1.634, 17.914], [5.574, 1.159, 22.151], [7.407, 6.797, 17.914], [2.308, 8.975, 19.562], [5.685, 1.271, 20.024], [3.82, 2.571, 21.667], [9.067, 0.37, 18.094], [5.542, 3.739, 19.43], [2.076, 4.97, 23.687], [3.822, 0.044, 21.865], [9.072, 6.415, 22.168], [2.071, 2.529, 23.621], [1.912, 5.405, 16.204], [9.086, 5.582, 18.247], [9.072, 10.226, 23.684], [10.823, 5.299, 21.875], [7.135, 7.902, 19.509], [10.821, 9.079, 23.263], [1.905, 0.074, 18.466], [10.748, 6.905, 17.861], [5.572, 2.528, 23.623], [10.814, 2.575, 21.67], [6.906, 4.56, 15.279], [5.572, 4.969, 23.686], [0.49, 7.883, 19.599], [10.813, 7.826, 21.682], [9.069, 7.783, 23.643], [2.993, 9.469, 13.303], [7.321, 2.573, 21.668], [8.465, 4.63, 16.614], [9.071, 1.163, 22.153], [7.206, 2.75, 19.608], [5.574, 6.411, 22.164], [7.323, 3.822, 23.256], [10.458, 9.644, 18.941], [5.002, 4.102, 15.762], [6.974, 2.844, 14.333], [5.762, 0.283, 17.843], [3.822, 9.078, 23.26], [7.324, 5.298, 21.873], [2.073, 10.225, 23.682], [10.835, 2.843, 19.524], [5.571, 10.225, 23.682], [2.069, 7.783, 23.635], [9.074, 4.971, 23.688], [2.274, 5.134, 18.119], [3.89, 2.581, 19.539], [7.322, 9.077, 23.262], [10.824, 4.313, 18.009], [2.072, 6.412, 22.165], [7.323, 0.045, 21.868], [3.82, 7.823, 21.679], [9.073, 6.937, 19.964], [5.921, 0.868, 14.37], [5.554, 9.003, 13.587], [10.566, 4.362, 15.538], [1.855, 9.767, 16.67], [4.543, 1.839, 13.164], [7.913, 0.561, 13.59], [8.651, 2.572, 13.156], [5.49, 7.605, 16.404], [9.422, 10.376, 16.223], [7.615, 9.677, 18.773], [10.303, 2.469, 14.53], [6.493, 7.712, 11.899], [0.919, 0.968, 15.532], [1.592, 7.588, 15.888], [0.49, 9.766, 14.101], [7.787, 9.221, 11.254], [8.824, 9.46, 14.374], [8.785, 4.867, 13.94], [3.482, 3.494, 17.7], [3.59, 6.736, 17.809]]}, "run_times": ["melt and quench of 2 cells with the learned potential PET-MAD, 64 runs (164 atoms): 2,868 to 4,470 s each on 4 vCPUs (AMD EPYC, Intel Xeon).", "r²SCAN relaxation in VASP, 128 runs (164 atoms): 917 to 5,126 s each on 16 vCPUs (AMD EPYC, Intel Xeon).", "HSE06 single point in VASP, 4 runs (164 atoms): 1,371 to 2,022 s each on 16 vCPUs (AMD EPYC, Intel Xeon)."]}